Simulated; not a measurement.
{"formula": "Fr2NaLuBr6", "space_group": "Fm-3m", "property": "band gap", "method": {"name": "HSE06, without phonons or spin–orbit coupling, but for the values that name the coupling", "program": "dft"}, "notes": ["The change that spin–orbit coupling makes to the gap is from HSE06 made self-consistent with it.", "The remaining notes are on the crystal's structure and ground state.", "Nearly all the compounds of Fr from which the hull is built are copies of like elements' compounds, so a missing competing phase is likelier than usual."], "values": {"band_gap_eV": 5.58, "gap_type": "direct", "valence_top_at": "Γ", "conduction_bottom_at": "Γ", "least_direct_gap_eV": 5.58, "band_gap_with_spin_orbit_eV": 5.47, "least_direct_gap_with_spin_orbit_eV": 5.47}, "structure": {"cell": {"a": 11.173}, "sites": [["Fr", "8c", 0.25, 0.25, 0.25], ["Na", "4a", 0, 0, 0], ["Lu", "4b", 0.5, 0.5, 0.5], ["Br", "24e", 0.2563, 0, 0]], "relaxed_in": "r²SCAN+rVV10", "starting_structure": "a guess, made by putting other elements into another crystal's structure, with its cell estimated from like compounds, by learned potentials and a fit to DFT's volumes"}, "ground_state": {"method": "r²SCAN+rVV10", "program": "dft", "energy_above_hull_meV_per_atom": 0, "band_gap_eV": 5.04, "band_gap_with_spin_orbit_eV": 4.89, "magnetic_order": "none"}, "notes_on_the_results": {"on_the_method": {"known_error": "In our tests on ten ionic halides to which it gave 4 to 6 eV, HSE06 was 1.1 to 2.6 eV narrower than the measured band gap."}}, "run_times": {"this_property": ["HSE06 single point with band energies (10 atoms, 16 k-points, bands at 2 k-points): 28 s on 16 vCPUs (Intel Xeon).", "HSE06 single point (10 atoms, 16 k-points): 7 s on 16 vCPUs (AMD EPYC).", "HSE06+SOC single point (10 atoms, 16 k-points): 1.9 min on 32 vCPUs (Intel Xeon).", "Together these used 69 vCPU-minutes."]}}